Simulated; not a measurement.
{"material": "amorphous Zn₇₂Sn₂₈ oxide", "family": "amorphous oxide semiconductors", "design": {"base": "Zn", "second": "Sn", "second_percent": 28, "third": null, "third_percent": 0, "fourth": null, "fourth_percent": 0}, "nominal_atomic_percent": {"O": 56.14, "Sn": 12.28, "Zn": 31.58}, "method": "One cell of this glass, which learned potentials quenched from the melt and DFT then relaxed. One cell's values scatter about the glass's. Springs kept the hot anions from pairing. So fast a quench leaves more disorder than a real glass has, and the composition may really crystallise or unmix. VASP then calculated the cells in r²SCAN+rVV10 at one k-point, without spin. A cell counts as relaxed if no force is over 0.15 eV/Å. A learned potential proposes how the ions follow a strain or a field, and directions in which it slides are pinned. That can leave one cell's modulus a fifth too high. The moduli are Voigt's averages, an upper bound. Neighbours are counted within 1.32 times the cation's usual distance to its three nearest anions, and their means are over the cations. The mean bond length averages each kind of bond's median. The formation energy is from the elements' crystals and molecules, whose runs had their own cutoff and k-meshes, with no correction. The electrons' responses are plain r²SCAN's. ε∞ is from our DFT code, by perturbation theory on a 3×3×3 mesh, with the cells as VASP had relaxed them. The ions' part of κ is VASP's, with Born charges from a finite field at one k-point. The spectrum is VASP's, of independent electrons on a 3×3×3 mesh, with the empty bands raised by HSE06's shift. Tauc's line is fitted where α is 30,000 to 200,000 per cm, and no gap is given where it ends well below the cells' lowest transitions. The index is at 633 nm, from our DFT code's ε∞, with that spectrum's dispersion.", "check_against_measurements": {"summary": "Against measurements on dense films and bulk glasses of oxides and oxynitrides, this method's mean error, and its root-mean-square error in a change, were: density 1% low and 5% (45 cases); Young's modulus 18% low and 21% (29 cases); index 1% high and 3% (34 cases); dielectric constant κ 3% low and 37% (76 cases); Tauc gap 13% low and 23% (31 cases, and 1 with no value). Over amorphous materials of all sorts, they were 1% high and 2% for 50 bond lengths, and 1% high and 13% for 53 coordination numbers. No formation energy or thermal conductivity was compared. Those cases had ε∞ from VASP's finite field at one k-point, so the index and κ with our DFT code's ε∞ haven't been compared with measurements.", "properties": {"density": {"bar": "met", "least_change_taken_as_resolved": "12%"}, "Young's modulus": {"bar": "missed, with an error in a change of 21% (23% among films), against a bar of 11% and 64% for predicting no change", "least_change_taken_as_resolved": "26%"}, "refractive index": {"bar": "missed, with an error in a change of 4.1% among films, against a bar of 3.5% and 19% for predicting no change", "least_change_taken_as_resolved": "7%"}, "dielectric constant κ": {"bar": "missed, with an error in a change of 37% (45% among films), against a bar of 15% and 90% for predicting no change", "least_change_taken_as_resolved": "57%"}, "mean bond length": {"bar": "missed, with an error in a change of 2.7% among films, against a bar of 2% and 22% for predicting no change", "least_change_taken_as_resolved": "4%"}, "mean coordination number": {"bar": "missed, with an error in a change of 13% (15% among films), against a bar of 10% and 69% for predicting no change", "least_change_taken_as_resolved": "17%"}}}, "atoms_in_the_cell": {"O": 55, "Sn": 12, "Zn": 31}, "density_g_per_cm3": 6.018, "youngs_modulus_gpa": 102.215, "mean_coordination": 4.651, "mean_bond_length_angstrom": 2.016, "formation_energy_ev_per_atom": -1.634, "static_dielectric_constant": 16.784, "refractive_index": 2.141, "bulk_modulus_gpa": 110.473, "shear_modulus_gpa": 37.976, "electronic_dielectric_constant": 4.3, "hse06_gap_between_levels_at_gamma_ev": 2.327, "failures": [], "structure_from_the_learned_potential": {"cubic_cell_side_angstrom": 10.666, "positions_angstrom": {"O": [[9.255, 9.904, 3.514], [9.129, 7.198, 2.277], [4.679, 4.427, 8.175], [1.758, 2.669, 5.272], [5.857, 9.427, 4.368], [4.688, 4.188, 4.803], [1.502, 5.467, 8.628], [5.625, 9.504, 7.208], [6.696, 4.071, 9.813], [7.896, 4.515, 4.478], [5.993, 6.805, 2.674], [1.015, 5.793, 1.074], [3.628, 3.047, 10.404], [1.319, 2.412, 8.216], [8.302, 10.071, 6.301], [0.951, 7.95, 3.543], [6.895, 1.568, 3.793], [4.1, 1.106, 4.324], [8.008, 7.258, 4.881], [2.451, 0.137, 10.086], [4.866, 0.784, 1.47], [3.94, 5.93, 0.083], [0.681, 10.553, 5.453], [7.174, 6.721, 10.401], [8.454, 1.744, 1.351], [4.78, 7.062, 8.286], [3.365, 8.86, 5.251], [3.721, 8.634, 2.366], [2.123, 8.396, 0.416], [1.941, 0.158, 2.571], [3.285, 0.421, 7.16], [4.644, 9.334, 10.369], [0.755, 4.768, 3.692], [8.861, 4.363, 1.745], [10.216, 4.753, 6.483], [6.026, 4.006, 2.058], [10.319, 7.549, 6.056], [9.505, 2.213, 4.182], [5.377, 6.784, 5.502], [0.29, 10.437, 8.1], [2.665, 5.843, 5.988], [10.281, 7.739, 9.366], [9.627, 4.334, 9.585], [0.776, 2.629, 0.671], [5.725, 0.992, 9.195], [3.026, 3.372, 2.679], [8.524, 1.68, 8.206], [3.401, 6.176, 3.161], [7.807, 9.863, 9.236], [7.234, 9.674, 1.517], [10.304, 10.336, 0.144], [5.932, 1.368, 6.388], [2.444, 8.36, 8.417], [7.257, 4.592, 7.23], [7.663, 7.085, 7.63]], "Sn": [[8.491, 5.754, 6.142], [8.06, 2.968, 2.986], [4.641, 7.819, 3.893], [9.689, 8.047, 4.001], [7.058, 0.336, 7.687], [6.319, 5.786, 8.683], [1.486, 1.127, 6.753], [3.685, 7.667, 9.872], [0.928, 9.271, 9.659], [4.643, 10.509, 5.727], [3.283, 10.192, 1.224], [2.693, 4.639, 4.309]], "Zn": [[1.956, 1.997, 10.041], [6.149, 0.021, 2.848], [7.319, 4.964, 0.751], [8.692, 0.583, 4.785], [10.148, 9.387, 6.674], [1.988, 7.242, 2.075], [2.396, 1.693, 3.597], [1.646, 4.034, 1.501], [5.229, 2.835, 9.222], [9.123, 10.556, 1.682], [4.069, 10.581, 8.845], [0.969, 6.314, 6.839], [4.599, 2.716, 1.495], [8.155, 3.477, 8.585], [6.277, 5.415, 4.076], [4.538, 5.182, 6.464], [0.151, 6.005, 10.018], [7.378, 7.757, 1.632], [9.628, 2.994, 0.423], [6.387, 10.416, 10.638], [3.105, 4.681, 9.372], [4.73, 5.545, 1.771], [8.373, 8.005, 9.278], [10.202, 5.617, 2.37], [3.501, 7.705, 6.822], [6.864, 8.343, 6.125], [10.603, 3.512, 4.952], [9.43, 0.516, 9.385], [5.478, 2.458, 4.841], [0.259, 3.956, 8.196], [1.757, 9.595, 4.098]]}}, "structure_relaxed_by_dft": {"cubic_cell_side_angstrom": 10.612, "positions_angstrom": {"O": [[9.207, 9.867, 3.493], [9.093, 7.171, 2.216], [4.648, 4.391, 8.148], [1.752, 2.666, 5.249], [5.833, 9.374, 4.367], [4.678, 4.181, 4.772], [1.505, 5.462, 8.608], [5.56, 9.469, 7.203], [6.673, 4.053, 9.772], [7.905, 4.496, 4.453], [5.962, 6.768, 2.661], [1.029, 5.755, 1.059], [3.603, 3.029, 10.397], [1.326, 2.409, 8.183], [8.235, 10.005, 6.266], [0.938, 7.897, 3.538], [6.877, 1.546, 3.794], [4.075, 1.103, 4.273], [7.948, 7.222, 4.824], [2.452, 0.122, 10.015], [4.867, 0.769, 1.456], [3.966, 5.88, 0.077], [0.649, 10.498, 5.414], [7.142, 6.698, 10.355], [8.357, 1.723, 1.3], [4.76, 7.031, 8.242], [3.333, 8.817, 5.216], [3.697, 8.59, 2.353], [2.101, 8.336, 0.413], [1.915, 0.157, 2.529], [3.25, 0.428, 7.112], [4.64, 9.26, 10.33], [0.746, 4.754, 3.685], [8.85, 4.329, 1.727], [10.168, 4.718, 6.468], [6.041, 3.966, 2.075], [10.23, 7.47, 6.037], [9.479, 2.18, 4.107], [5.354, 6.76, 5.493], [0.278, 10.392, 8.048], [2.659, 5.816, 5.976], [10.226, 7.703, 9.295], [9.561, 4.329, 9.534], [0.759, 2.597, 0.681], [5.692, 0.992, 9.151], [3.022, 3.356, 2.675], [8.503, 1.68, 8.123], [3.381, 6.143, 3.159], [7.774, 9.841, 9.205], [7.205, 9.62, 1.516], [10.269, 10.289, 0.151], [5.893, 1.371, 6.355], [2.43, 8.325, 8.361], [7.205, 4.593, 7.17], [7.627, 7.069, 7.594]], "Sn": [[8.474, 5.761, 6.117], [8.008, 2.956, 2.952], [4.612, 7.774, 3.877], [9.618, 8.009, 3.955], [7.016, 0.341, 7.653], [6.286, 5.763, 8.648], [1.454, 1.124, 6.717], [3.656, 7.612, 9.824], [0.925, 9.224, 9.6], [4.601, 10.465, 5.693], [3.276, 10.141, 1.205], [2.671, 4.608, 4.308]], "Zn": [[1.945, 1.969, 10.0], [6.137, 0.009, 2.846], [7.323, 4.948, 0.744], [8.62, 0.592, 4.761], [10.076, 9.323, 6.639], [1.974, 7.199, 2.068], [2.348, 1.684, 3.567], [1.658, 4.006, 1.48], [5.198, 2.821, 9.207], [9.077, 10.501, 1.664], [4.069, 10.477, 8.766], [0.969, 6.288, 6.832], [4.59, 2.691, 1.528], [8.102, 3.464, 8.508], [6.277, 5.39, 4.061], [4.535, 5.145, 6.443], [0.123, 5.978, 9.98], [7.328, 7.711, 1.592], [9.563, 2.955, 0.393], [6.35, 10.404, 10.611], [3.082, 4.639, 9.341], [4.707, 5.494, 1.779], [8.326, 7.994, 9.23], [10.161, 5.589, 2.366], [3.496, 7.653, 6.78], [6.813, 8.311, 6.087], [10.517, 3.49, 4.927], [9.382, 0.539, 9.348], [5.452, 2.456, 4.81], [0.265, 3.943, 8.163], [1.738, 9.555, 4.068]]}}, "run_times": ["r²SCAN response to a field in our DFT code, 4 runs (98 atoms): 28 to 33 s each on one H100."]}